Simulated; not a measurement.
{"formula": "KLiHg2Br6", "space_group": "R-3", "property": "Bader charges", "method": {"name": "r²SCAN+rVV10, with Bader's analysis of the density", "program": "our DFT code", "known_error": "In our tests on over 100 crystals, our DFT code's and VASP's mean charges of an element differed by 0.01 e in the median, and by about 0.3 e at most, in perchlorates, where our DFT code's match a calculation with all the electrons."}, "notes": ["A Bader charge is not an oxidation state: in a salt it's usually smaller, and in an alloy it also counts how the atoms share the space.", "Our own script averages the atoms' charges, and gives any maximum of the density on a bond between two like atoms of a non-metal or metalloid to those atoms.", "The values leave out spin–orbit coupling.", "The remaining notes are on the crystal's structure and ground state.", "The gap of a halide in r²SCAN+rVV10 is typically 25 to 35% too narrow, by our tests."], "values": {"mean_charges_e": {"K": 0.84, "Li": 0.91, "Hg": 0.71, "Br": -0.53}, "mean_basin_volumes_Å3": {"K": 20.7, "Li": 3.8, "Hg": 27.9, "Br": 38.9}}, "structure": {"cell": {"a": 7.362, "c": 20.054}, "sites": [["K", "3a", 0, 0, 0], ["Li", "3b", 0, 0, 0.5], ["Hg", "6c", 0, 0, 0.2427], ["Br", "18f", 0.0061, 0.3013, 0.4214]], "relaxed_in": "r²SCAN+rVV10", "starting_structure": "a calculated one from the Alexandria database"}, "ground_state": {"method": "r²SCAN+rVV10", "program": "our DFT code", "energy_above_hull_meV_per_atom": 59, "magnetic_order": "none"}, "run_times": {"this_property": ["Our DFT code, r²SCAN+rVV10 single point with Bader charges (10 atoms, 5×5×5 k-mesh): 35 s on 4 vCPUs (Intel Xeon)."]}}